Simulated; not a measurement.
{"formula": "Sr2ZnAl4Si3", "space_group": "P-4m2", "property": "plasma frequency and Fermi velocity", "method": {"name": "r²SCAN", "program": "The DFT code and BoltzTraP2 26.3.1", "known_error": "In our tests on 28 metals, its plasma frequencies missed the measured ones by 13% in the median and were mostly too high, most of all in the magnets Fe and FeSn, at 1.7 and 2.6 times the measured."}, "notes": ["BoltzTraP2 interpolated the bands from 252 irreducible k-points. The sums over the Fermi surface are at 300 K, without spin–orbit coupling. The plasma frequency is Drude's, unscreened. All electrons are taken to have one mean free path λ, which isn't calculated. Correlations that make electrons heavier are left out."], "values": {"plasma_frequency_eV": 5.13, "rms_fermi_velocity_1e5_m_per_s": 9.65, "resistivity_times_mean_free_path_1e-16_ohm_m2": 19.1, "lowest_plasma_frequency_eV": 1.62, "highest_plasma_frequency_eV": 6.17, "resistivity_times_mean_free_path_along_best_axis_1e-16_ohm_m2": 13.5, "resistivity_times_mean_free_path_along_worst_axis_1e-16_ohm_m2": 118}, "structure": {"cell": {"a": 4.492, "c": 10.201}, "sites": [["Sr", "2g", 0, 0.5, 0.2402], ["Zn", "1a", 0, 0, 0], ["Al", "1c", 0.5, 0.5, 0.5], ["Al", "1d", 0, 0, 0.5], ["Al", "2g", 0, 0.5, 0.8763], ["Si", "1b", 0.5, 0.5, 0], ["Si", "2g", 0, 0.5, 0.6257]], "relaxed_in": "r²SCAN", "starting_structure": "a calculated one from the Alexandria database"}, "ground_state": {"method": "r²SCAN", "program": "dft", "energy_above_hull_meV_per_atom": 88, "magnetic_order": "none"}, "notes_on_the_results": {"notes": ["The plasma frequency is 6.17 eV in the ab plane and 1.62 along c, with a root mean square of 5.13. On their own k-mesh, these sums have 0.22 states per eV and atom at the Fermi level.", "The resistivity times λ is 13.5 × 10⁻¹⁶ Ω m² in the ab plane and 118 along c, with a harmonic mean of 19.1."]}, "run_times": {"this_property": ["r²SCAN single point with band energies (10 atoms, 216 k-points, bands at 50 k-points): 16 s on 4 vCPUs (AMD EPYC).", "r²SCAN single point with band energies, 4 runs (10 atoms, 216 k-points): from 8 s (bands at 105 k-points) to 15 s (bands at 320 k-points) on 16 vCPUs (AMD EPYC), summing to 47 s.", "BoltzTraP2, band interpolation and Boltzmann transport, 3 runs (10 atoms): from 6 s (4 bands, 50 irreducible k-points) to 7 s (5 bands, 252 irreducible k-points) on 4 vCPUs (Intel Xeon), summing to 19 s.", "Together these used 15 vCPU-minutes."]}}